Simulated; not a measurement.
{"material": "amorphous Si₆₇B₁₉Al₈Ca₆ oxynitride with 55% N", "nominal_atomic_percent": {"Al": 3.31, "B": 7.87, "Ca": 2.48, "N": 32.23, "O": 26.37, "Si": 27.74}, "how_its_cells_were_made": "The learned potential PET-MAD-S 1.6 cooled 6 melts of about 99 atoms (starting temperature 3800 to 4400 K) at 110 to 120 K/ps, with its pressure corrected to DFT's, to 45% of their starting temperature, and then to 300 K in a few ps. VASP, in r²SCAN+rVV10 without spin, then relaxed each glass's atoms and volume at 0 K. Springs kept the hot anions from pairing. So fast a quench leaves more disorder than a real glass has, and the composition may really crystallise or unmix.", "caution": "Some of these results are doubtful; see the notes after them.", "cell": "Number 4 of 6. One cell's values scatter about the glass's.", "atoms_in_the_cell": {"Al": 3, "B": 8, "Ca": 3, "N": 33, "O": 26, "Si": 28}, "structure": {"method": "A learned potential's quench, last relaxed in r²SCAN+rVV10 by our DFT code.", "cubic_cell_side_angstrom": 10.532, "positions_angstrom": {"Al": [[5.48, 9.11, 8.0], [9.48, 3.46, 3.45], [0.67, 1.68, 7.8]], "B": [[5.52, 5.51, 2.33], [3.37, 1.4, 8.26], [7.65, 0.09, 8.88], [7.74, 8.91, 9.77], [0.95, 7.2, 6.91], [9.28, 6.35, 8.79], [7.35, 9.91, 5.84], [0.31, 5.32, 5.19]], "Ca": [[9.68, 8.12, 4.1], [6.88, 1.48, 3.52], [6.01, 6.44, 10.14]], "N": [[9.97, 5.27, 9.44], [4.05, 5.71, 1.63], [1.58, 0.51, 1.66], [6.36, 10.09, 6.72], [7.75, 7.96, 0.22], [8.33, 10.09, 4.97], [1.14, 3.46, 8.1], [0.47, 1.7, 9.75], [5.89, 5.1, 6.52], [7.65, 1.48, 8.7], [3.12, 9.64, 5.46], [3.22, 2.28, 9.46], [5.89, 1.83, 0.27], [5.69, 5.91, 3.77], [6.48, 9.86, 9.52], [2.7, 8.46, 1.18], [3.97, 6.81, 5.9], [2.36, 1.88, 4.17], [1.44, 4.45, 5.52], [1.89, 6.32, 7.57], [8.66, 9.61, 8.83], [2.27, 0.7, 7.64], [1.64, 4.24, 0.36], [7.69, 7.82, 3.03], [4.97, 1.28, 4.93], [8.04, 5.84, 8.23], [0.93, 8.74, 7.23], [0.55, 9.38, 10.17], [7.95, 3.67, 10.22], [3.67, 8.66, 7.97], [9.76, 1.13, 6.8], [4.12, 0.23, 0.55], [6.53, 5.21, 1.44]], "O": [[3.51, 4.02, 7.21], [0.2, 6.64, 5.83], [9.89, 4.97, 4.32], [9.54, 4.91, 1.48], [6.98, 2.09, 6.32], [3.36, 7.59, 3.49], [5.55, 8.5, 4.55], [0.17, 2.53, 2.64], [0.85, 6.71, 0.61], [7.98, 3.25, 2.5], [5.32, 7.98, 1.49], [3.76, 3.01, 1.45], [4.33, 5.93, 8.58], [8.92, 2.15, 4.53], [4.69, 1.22, 7.79], [7.51, 7.04, 5.6], [6.25, 7.56, 7.89], [0.14, 8.61, 2.28], [4.0, 4.11, 4.69], [8.84, 3.51, 7.54], [6.72, 10.12, 1.68], [9.9, 7.47, 8.51], [5.74, 3.68, 8.83], [3.71, 10.32, 3.08], [0.24, 0.29, 4.17], [2.1, 4.38, 2.97]], "Si": [[0.98, 8.25, 1.02], [7.94, 4.35, 1.3], [6.99, 8.4, 1.67], [6.76, 2.64, 9.63], [3.49, 7.0, 7.57], [4.16, 1.95, 0.3], [3.53, 0.58, 4.52], [2.9, 4.41, 1.56], [3.04, 10.08, 1.64], [8.69, 4.37, 8.87], [4.9, 4.57, 7.8], [6.65, 7.31, 4.18], [9.53, 0.77, 5.13], [2.47, 9.62, 7.09], [1.63, 3.03, 9.67], [1.94, 4.58, 7.16], [5.82, 0.12, 0.41], [0.75, 0.42, 0.19], [3.81, 7.4, 1.95], [6.97, 6.39, 7.01], [10.33, 8.99, 8.62], [0.22, 5.26, 0.4], [8.35, 2.01, 7.23], [2.47, 3.63, 4.37], [5.64, 1.11, 6.42], [4.81, 5.44, 5.16], [3.96, 8.21, 4.86], [1.07, 1.32, 3.15]]}}, "density": {"method": "The volume that VASP's r²SCAN+rVV10 gave after the learned potential's quench.", "known_error": "It was 4% from the measured density (root mean square) in 45 oxide glasses and dense films.", "g_per_cm3": 2.78}, "thermal_conductivity": {"method": "Calculated by the harmonic theory of Allen and Feldman, in r²SCAN+rVV10 without spin, by our plane-wave PAW DFT code. That relaxed the cell's atoms again at its volume, to 0.003 eV/Å, and found its force constants by perturbation theory, at 500 eV and Γ. They were interpolated to 4×4×4 wavevectors, with the long-ranged forces of the Born charges. A mode's diffusivity sums its couplings to the others by the heat flux, and we gave that sum's delta function a Gaussian's standard deviation of 1.7 meV, which is four spacings of the lower half of the modes. The modes have Bose–Einstein statistics, and the structure is frozen at every temperature. Anharmonicity, the long free paths of sound waves, any electrons' heat and a film's interfaces are left out.", "known_error": "It usually reads low, and it failed its check on films. For about 55 bulk oxide glasses at room temperature, it gave a median 0.8 of the measured value, and 0.65 to 1.1 for eight in ten. About a quarter of those were measured as diffusivities, which we multiplied by our own heat capacities. For 19 oxide and nitride films the median was 0.8 too, but that range was 0.5 to 1.6, and it predicted the changes between one laboratory's films no better than assuming none. In–Zn and In–Ga–Zn oxides read 0.45 to 0.75, and no oxide of Hf or Zr could be checked. Other temperatures are nearly unchecked, and the cold values can be much lower still, as Si₃N₄'s was at 100 K.", "at_300_k_w_per_m_k": 1.07, "along_x_y_and_z_at_300_k_w_per_m_k": [1.02, 1.14, 1.07], "by_temperature_w_per_m_k": {"100 K": 0.421, "150 K": 0.659, "200 K": 0.839, "250 K": 0.973, "300 K": 1.07, "400 K": 1.21, "500 K": 1.3, "600 K": 1.35}}, "dielectric_response": {"method": "Perturbation theory in r²SCAN+rVV10 by our DFT code, on a shifted 2×2×2 mesh, with the ions' part from the harmonic modes at Γ. One soft mode can dominate that part in a cell.", "known_error": "These weren't themselves checked against measurements. In 356 oxide cells both constants were a median 2% above those of a method in VASP, whose static constant erred by about 25% against measured oxides. That one was 1.6 to 1.8 times too high for five of nine films with much La or Zr, and only 0.4 to 0.6 of the four highest measured constants, those of Nb₂O₅, SrTa₂O₆, LaLuO₃ and a bismuth borate.", "electronic_dielectric_constant": 3.27, "static_dielectric_constant": 7.14, "mean_born_charges_e": {"Al": 2.81, "B": 2.08, "Ca": 2.45, "N": -2.2, "O": -1.92, "Si": 3.22}}, "notes_on_the_results": {"caution": ["In this cell, as last relaxed in r²SCAN+rVV10 by our DFT code, boron has only two neighbours within 2 Å at 1 of 8 sites. The learned potential's fast quench often leaves such atoms, which a real glass needn't have. In r²SCAN+rVV10, cells with them typically have a harmonic mode at 1,800 to 2,100 cm⁻¹, which cells without them lack."]}, "run_times": ["r²SCAN+rVV10 relaxation, perturbation theory with a field and Allen–Feldman sums in our DFT code (101 atoms): 373 s on 16 vCPUs (AMD EPYC)."]}